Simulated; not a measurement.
{"formula": "ZnGa2Se4", "space_group": "I-4", "property": "relaxed structure and ground state", "method": {"name": "r²SCAN", "program": "VASP 6.6.1", "in_general": "The crystal is relaxed with density functional theory in VASP, a plane-wave PAW code, using r²SCAN, a meta-GGA functional, with spin. DFT starts from a learned potential's guess (PET-MAD or PET-OMat) where that lies near the starting structure, and from the starting structure too where the guess goes far. A few collinear magnetic orders are tried wherever a moment survives, and the relaxation keeps the starting symmetry unless such an order lowers it. All this is at 0 K, for perfectly ordered crystals, without zero-point energy, spin–orbit coupling, a Hubbard U or long-range dispersion forces. VASP gives the energies, forces and stresses, and our own optimiser moves the atoms and the cell, with the stress corrected for the finite cutoff."}, "structure": {"cell": {"a": 5.567, "c": 10.937}, "sites": [["Zn", "2a", 0, 0, 0], ["Ga", "2b", 0, 0, 0.5], ["Ga", "2c", 0, 0.5, 0.25], ["Se", "8g", 0.2361, 0.2571, 0.6323]], "relaxed_in": "r²SCAN", "starting_structure": "a calculated one from the Materials Project", "before_relaxation": {"space_group": "I-4", "cell": {"a": 5.561, "c": 10.953}, "sites": [["Zn", "2a", 0, 0, 0], ["Ga", "2b", 0, 0, 0.5], ["Ga", "2c", 0, 0.5, 0.25], ["Se", "8g", 0.2357, 0.2572, 0.6322]]}}, "values": {"volume_Å3_per_atom": 24.21, "density_g_per_cm3": 5.1, "formation_energy_eV_per_atom": -0.768, "cohesive_energy_eV_per_atom": 3.23, "band_gap_eV": 2.01, "least_direct_gap_eV": 2.01, "magnetic_order": "none"}, "notes_on_the_results": {"notes": ["Relaxed ZnGa₂Se₄: space group I-4, 7 atoms in the primitive cell, 24.21 Å³ per atom, 5.10 g/cm³", "Neighbours: Zn has 4 Se at 2.47 Å [ZnSe₄ tetrahedron]. Ga1 has 4 Se at 2.42 Å [GaSe₄ tetrahedron]. Ga2 has 4 Se at 2.42 Å [GaSe₄ tetrahedron, angles 106 to 116°]. Se has 2 Ga at 2.42 Å and 1 Zn at 2.47 Å. The shortest Zn–Ga distance is 3.90 Å and Ga–Ga 3.90 Å.", "Formation energy: −0.768 eV per atom, from hcp Zn (space group P6_3/mmc), α-Ga (space group Cmce) and trigonal Se (space group P3_121).", "Magnetism: no moments survive from a start with parallel spins.", "Band gap (r²SCAN): 2.01 eV, direct, at Γ."]}, "run_times": {"this_calculation": ["VASP, r²SCAN single point, 2 runs (7 atoms): 2.0 min (32 k-points, spin-polarised, light settings) and 2.9 min (128 k-points) on 4 vCPUs (AMD EPYC).", "The learned potential PET-OMat, finite-difference Hessian to precondition DFT's relaxation (7 atoms): 8 s on 4 vCPUs (AMD EPYC).", "VASP, r²SCAN relaxation (7 atoms, 32 k-points, 3 steps): 3.5 min on 4 vCPUs (AMD EPYC).", "VASP, r²SCAN single point with band energies (7 atoms, 4×4×4 k-mesh, bands at 108 k-points): 7.1 min on 4 vCPUs (AMD EPYC).", "Together these used 63 vCPU-minutes."]}}